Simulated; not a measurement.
{"formula": "Ba2GaSe4", "space_group": "P2_1/m", "property": "plasma frequency and Fermi velocity", "method": {"name": "r²SCAN+rVV10", "program": "The DFT code and BoltzTraP2 26.3.1", "known_error": "In our tests on 28 metals, its plasma frequencies missed the measured ones by 13% in the median and were mostly too high, most of all in the magnets Fe and FeSn, at 1.7 and 2.6 times the measured."}, "notes": ["BoltzTraP2 interpolated the bands from 384 irreducible k-points. The sums over the Fermi surface are at 300 K, without spin–orbit coupling. The plasma frequency is Drude's, unscreened. All electrons are taken to have one mean free path λ, which isn't calculated. Correlations that make electrons heavier are left out."], "caution": "Some of these results are doubtful; see the notes after them.", "structure": {"cell": {"a": 7.438, "b": 6.273, "c": 9.374, "beta": 107.97}, "sites": [["Ba", "2e", 0.2127, 0.25, 0.4276], ["Ba", "2e", 0.2699, 0.25, 0.9457], ["Ga", "2e", 0.7471, 0.25, 0.8061], ["Se", "2e", 0.8895, 0.25, 0.069], ["Se", "2e", 0.9258, 0.25, 0.6344], ["Se", "4f", 0.5077, 0.013, 0.269]], "relaxed_in": "r²SCAN+rVV10", "starting_structure": "a calculated one from the Alexandria database"}, "values": {"plasma_frequency_eV": 2.99, "rms_fermi_velocity_1e5_m_per_s": 11.7, "resistivity_times_mean_free_path_1e-16_ohm_m2": 64.2, "lowest_plasma_frequency_eV": 0.13, "highest_plasma_frequency_eV": 5.17, "resistivity_times_mean_free_path_along_best_axis_1e-16_ohm_m2": 21.4, "resistivity_times_mean_free_path_along_worst_axis_1e-16_ohm_m2": null}, "ground_state": {"method": "r²SCAN+rVV10", "program": "dft", "energy_above_hull_meV_per_atom": 35, "magnetic_order": "none"}, "notes_on_the_results": {"notes": ["The plasma frequency is 5.17 eV along b, 0.16 at 3° from the normal to the ab plane and 0.13 at 3° from a, with a root mean square of 2.99. On their own k-mesh, these sums have 0.074 states per eV and atom at the Fermi level.", "The resistivity times λ is 21.4 × 10⁻¹⁶ Ω m² along b, 21000 at 2° from the normal to the ab plane and 37000 at 2° from a, with a harmonic mean of 64.2. A product of over 999 isn't given as a value, since it is only rough, and the k-mesh's noise can make it far too low.", "A plasma frequency under 0.2 eV may be mostly the k-mesh's noise.", "Its free electrons move almost only along one direction. Such a metal often opens a gap by a Peierls distortion, which needs a larger cell or less symmetry than the relaxation allows.", "The remaining notes are on the crystal's structure and ground state.", "The crystal lies 35 meV per atom above another structure of this formula, one from the Materials Project in space group P2_1/c."]}, "run_times": {"this_property": ["r²SCAN+rVV10 single point with band energies, 5 runs (14 atoms, 120 k-points): from 13 s (bands at 144 k-points) to 45 s (bands at 320 k-points) on 16 vCPUs (AMD EPYC), summing to 2.5 min.", "BoltzTraP2, band interpolation and Boltzmann transport, 3 runs (14 atoms, 3 bands): from 2 s (63 irreducible k-points) to 2 s (384 irreducible k-points) on 4 vCPUs (Intel Xeon), summing to 6 s.", "Together these used 41 vCPU-minutes."]}}